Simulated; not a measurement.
{"formula": "CsNaPtBi2", "space_group": "Cmcm", "property": "effective masses", "method": {"name": "r²SCAN+rVV10 without spin–orbit coupling or phonons, as the bare bands' conductivity masses, averaged over each edge's carriers at 300 K", "program": "The DFT code and BoltzTraP2 26.3.1"}, "notes": ["A carrier's mass is the harmonic mean over directions.", "The distance to the next band is the least at one k-point, among the states within 0.1 eV of the edge.", "Spin–orbit coupling on its heavy atoms can change the masses markedly.", "Coordinates of k are in the reciprocal axes of the conventional cell.", "The remaining notes are on the crystal's structure and ground state.", "Without spin–orbit coupling, the gap in r²SCAN+rVV10 of a compound of Pb, Bi or Po can be far wider than the real one, as it is in PbTe and Bi₂Te₃."], "caution": "Some of these results are doubtful; see the notes after them.", "values": {"electron_mass_mₑ": 0.25, "electron_masses_by_direction_mₑ": {"along a": 0.094, "along c": 0.73, "along b": 5.3}, "electron_density_of_states_mass_mₑ": 1.0, "effective_density_of_conduction_states_at_300_K_per_cm3": 2.6e+19, "conduction_bottom_at": "near k = (0.47, 0.01, 0)", "distance_to_the_next_conduction_band_eV": 0.1, "hole_mass_mₑ": 0.99, "hole_masses_by_direction_mₑ": {"along c": 0.37, "along b": 4.2, "along a": 7.8}, "hole_density_of_states_mass_mₑ": 2.3, "effective_density_of_valence_states_at_300_K_per_cm3": 8.6e+19, "valence_top_at": "zone-boundary point k = (0, 1, 0)", "distance_to_the_next_valence_band_eV": 0.26}, "structure": {"cell": {"a": 7.333, "b": 13.747, "c": 6.517}, "sites": [["Cs", "4c", 0, 0.3914, 0.25], ["Na", "4c", 0, 0.8225, 0.25], ["Pt", "4a", 0, 0, 0], ["Bi", "8g", 0.2029, 0.1197, 0.25]], "relaxed_in": "r²SCAN+rVV10", "starting_structure": "a calculated one, made by putting other elements into a structure from the Materials Project or the Crystallography Open Database and relaxing it with the learned potential PET-OMat"}, "ground_state": {"method": "r²SCAN+rVV10", "program": "dft", "energy_above_hull_meV_per_atom": 30, "magnetic_order": "none"}, "notes_on_the_results": {"notes": ["HSE06 puts the valence top near k = (0, 0.91, 0.44), so the holes' masses may differ from these.", "The gap of these bands, 0.31 eV, is well under HSE06's with spin–orbit coupling, 0.65, so a light band's mass is probably too light."], "on_the_method": {"known_error": "These bands' gap is far from HSE06's, which our tests don't cover, and a light band's mass can then be off by a factor of two or more."}}, "run_times": {"this_property": ["r²SCAN+rVV10 single point with band energies, 6 runs (10 atoms, 96 k-points): from 10 s (bands at 36 k-points) to 32 s (bands at 218 k-points) on 16 vCPUs (Intel Xeon), summing to 2.1 min.", "r²SCAN+rVV10 single point with band energies (10 atoms, 96 k-points, bands at 1 k-point): 21 s on 4 vCPUs (Intel Xeon).", "BoltzTraP2, band interpolation and Boltzmann transport (10 atoms, 6 bands, 720 irreducible k-points): 19 s on 4 vCPUs (AMD EPYC).", "Together these used 36 vCPU-minutes."]}}